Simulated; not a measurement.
{"formula": "CuCrZrS4", "space_group": "Imma", "property": "surface energy and band edges", "of": {"face": "(0 1 1)", "termination": "half a plane of Cr, with Cu at 0.76 Å beneath it as cut"}, "method": {"name": "r²SCAN on a slab, with HSE06 for the band edges that are marked so", "program": "dft", "known_error": "Magnets with a gap are untested, and on ten faces of other crystals ionisation energies were on average 0.8 eV too low in r²SCAN and 0.4 eV off in HSE06, and up to 1.7 and 1.1 too low."}, "notes": ["Those differ slightly, which adds to the error of any difference between the runs, and can by itself fail a check.", "The slab was started in the crystal's magnetic order, and no other was tried at the face.", "The band edges given are the crystal's own.", "The surface stress is rough: in our test on one face of a metal, it went from 0.8 to 1.9 N/m with the mesh and the thickness.", "The moments are sizes, for each element's outermost atoms, however deep those lie. Each is within a sphere whose radius is about 0.4 of its atom's shortest bond, so a change in that bond at the face changes the value by that alone.", "The cut leaves half of one plane on each side, and a face that ends in a whole plane can have very different values.", "The cut breaks 6.7 Cr–S (2.45 Å) and 4.4 Cu–S (2.28 Å) bonds per nm², for the two new faces together.", "The slab's atoms weren't shaken in DFT, so any distortion that orders the orbitals at the face may have been missed. In our tests with a U on six faces whose ions have a choice of orbitals, shaking lowered two surface energies, by 12 and 23%.", "The slab is bare and stoichiometric. A learned potential (PET-OMat) chose its cut and starting positions, from which r²SCAN relaxed it, with its middle held. A reconstruction may have been missed.", "The remaining notes are on the crystal's structure and ground state.", "r²SCAN can choose the wrong magnetic order, or give one to a crystal that really has none."], "caution": "Some of these results are doubtful; see the notes after them.", "structure": {"cell": {"a": 7.245, "b": 7.204, "c": 10.112}, "sites": [["Cu", "4e", 0, 0.25, 0.6203], ["Cr", "4a", 0, 0, 0], ["Zr", "4c", 0.25, 0.25, 0.25], ["S", "8h", 0, -0.0006, 0.7581], ["S", "8i", 0.2291, 0.25, 0.9977]], "relaxed_in": "r²SCAN", "starting_structure": "a calculated one from the Materials Project", "slab": {"atoms": 84, "thickness_A": 17.6, "surface_cell": {"a": 7.24, "b": 12.42, "gamma": 90.0}}}, "values": {"surface_energy_J_per_m2": 0.72, "ionisation_energy_eV": 4.91, "electron_affinity_eV": 4.6, "ionisation_energy_hse06_eV": 5.22, "electron_affinity_hse06_eV": 4.35, "work_function_eV": 4.99, "gap_at_face_eV": 0.0, "tensile_surface_stress_averaged_over_directions_N_per_m": -0.5, "outer_atoms_move_out_from_slab_middle_A": {"Cr": -0.49}, "moment_within_spheres_of_topmost_atoms_μB": {"Cr": 2.98}, "their_moment_within_spheres_in_the_crystal_μB": {"Cr": 2.76}}, "ground_state": {"method": "r²SCAN", "program": "dft", "energy_above_hull_meV_per_atom": 0, "magnetic_order": "antiferromagnetic"}, "notes_on_the_results": {"notes": ["The slab has next to no gap. That may be because its faces have states of their own, but also because its d or f electrons have filled other orbitals than in the crystal, so all its values are doubtful.", "HSE06 was run on a mesh that is coarse for a slab with no gap, so its band edges are less sure.", "The remaining notes are on the crystal's structure and ground state.", "Without a U, the gap in r²SCAN of a compound with moments on an open d shell can be several times too narrow."]}, "run_times": {"this_property": ["The learned potential PET-OMat, first guess at the structure, which DFT may not use (28 atoms): 18 s on 4 vCPUs (Intel Xeon).", "The learned potential PET-OMat, screening and relaxations of candidate slabs, 4 runs: from 77 s (at most 96 atoms, 1 face) to 5.8 min (at most 200 atoms, 5 faces) on 16 vCPUs, summing to 11 min.", "r²SCAN single point, 15 runs (spin-polarised): from 28 s (56 atoms, 9 k-points, cell with vacuum) to 8.3 min (84 atoms, 64 k-points, cell with vacuum) on 16 vCPUs, summing to 50 min.", "r²SCAN single point (112 atoms, 36 k-points, spin-polarised, cell with vacuum): 5.6 min on 32 vCPUs (AMD EPYC).", "r²SCAN single point, 3 runs (28 atoms, spin-polarised): from 44 s (63 k-points) to 77 s (72 k-points) on 4 vCPUs, summing to 3.0 min.", "r²SCAN single point, 2 runs (56 atoms, spin-polarised, cell with vacuum): 76 s (16 k-points) and 6.5 min (12 k-points) on 16 vCPUs.", "r²SCAN relaxation in a fixed cell, 2 runs (56 atoms, spin-polarised, cell with vacuum): 88 s (16 k-points, 5 steps) and 2.3 min (8 k-points, 7 steps) on 16 vCPUs (AMD EPYC).", "r²SCAN relaxation in a fixed cell, 5 runs (spin-polarised, cell with vacuum): from 3.0 min (84 atoms, 16 k-points, 5 steps) to 5.8 min (84 atoms, 9 k-points, 9 steps) on 16 vCPUs (AMD EPYC), summing to 24 min.", "r²SCAN single point with band energies, 4 runs (spin-polarised): from 23 s (28 atoms, 32 k-points, bands at 1 k-point) to 8.6 min (84 atoms, 40 k-points, bands at 14 k-points, cell with vacuum) on 16 vCPUs (AMD EPYC), summing to 18 min.", "r²SCAN single point with band energies (28 atoms, 18 k-points, bands at 1 k-point, spin-polarised): 23 s on 4 vCPUs (AMD EPYC).", "HSE06 single point (28 atoms, 18 k-points, spin-polarised): 68 s on 16 vCPUs (Intel Xeon).", "PBEsol+U single point, 6 runs (28 atoms, 4 k-points, spin-polarised): 16 to 32 s each on 4 vCPUs, summing to 2.2 min.", "PBEsol+U search for the lowest filling of the orbitals (28 atoms, 4 k-points, spin-polarised, light settings): 16 s on 4 vCPUs (Intel Xeon Platinum 8488C).", "HSE06 single point (28 atoms, 18 k-points, spin-polarised): 3.3 min on 32 vCPUs (Intel Xeon).", "HSE06 single point, 3 runs (spin-polarised, cell with vacuum): from 9.0 min (56 atoms, 9 k-points) to 14 min (56 atoms, 6 k-points) on 16 vCPUs (AMD EPYC), summing to 34 min.", "Together these used 45 vCPU-hours.", "These runs were for 5 cuts of its faces together."]}}